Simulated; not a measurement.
{"formula": "Si5O(PO4)6", "space_group": "R-3", "property": "doping limits", "method": {"name": "r²SCAN supercells of the charged native defects, at one k-point, corrected for their size, and set against HSE06's band edges", "program": "VASP 6.6.1, with our DFT code for the band edges and the permittivity, and pydefect 0.10.1 for the correction", "known_error": "Where two crystals' limits differed by 0.75 eV or more, the one with the lower value had reached the higher measured carrier density in 26 of 26 p-type pairs, mostly against three oxides, and 36 of 47 n-type ones, and in wide gaps the limits can be too hopeful by 0.7 eV or more."}, "notes": ["The limits are from vacancies of Si, P and O; interstitial Si, P and O; the antisites O on Si, O on P, Si on O, P on O, P on Si and Si on P. Of the sites of O, only three were calculated. Net charges are in brackets, with any spin. With its electrons paired, each is taken at its usual charges, or, if it has none, at growing charges of both signs, up to one that is too great for it, and beyond 4 only as far as its ions' full charges lead. Unpaired electrons are tried where one of those states has a level for them. A listed state needn't be the defect's stable one anywhere in the gap, and at a high charge may include carriers that the host traps beside it. The supercell has 108 atoms, and its images lie 9.3 Å apart. There, at one mean-value k-point, away from Γ, VASP relaxed 165 defect structures with PBEsol, and then, with r²SCAN, each defect's best at each charge that it held. A relaxation stops, often at its first step in the second functional, once it is predicted to gain under 4 meV more in the first or 8 meV in the second, and that gain is counted. One that runs out of steps may have up to 50 meV left. The size correction (after Kumagai and Oba) uses a static permittivity of 5.0 to 5.4 by axis.", "A limit is the Fermi level at which the first of these native defects costs nothing, and says nothing of whether a dopant dissolves or is shallow.", "The remaining notes are on the crystal's structure and ground state.", "The gap in r²SCAN is typically 20 to 30% too narrow, by our tests."], "caution": "Some of these results are doubtful; see the notes after them.", "values": {"host_band_gap_eV": 7.84, "p_type_limit_above_valence_band_eV": 1.36, "n_type_limit_below_conduction_band_eV": 2.11, "growth_for_these_limits": "the best for each doping", "are_only_lower_bounds": true}, "structure": {"cell": {"a": 7.868, "c": 24.196}, "sites": [["Si", "3a", 0, 0, 0], ["Si", "6c", 0, 0, 0.1799], ["Si", "6c", 0, 0, 0.4342], ["P", "18f", 0.0191, 0.2856, 0.9075], ["O", "3b", 0, 0, 0.5], ["O", "18f", 0.0206, 0.8188, 0.4101], ["O", "18f", 0.0647, 0.2092, 0.9593], ["O", "18f", 0.0804, 0.8742, 0.7783], ["O", "18f", 0.0828, 0.87, 0.1374]], "relaxed_in": "r²SCAN", "starting_structure": "a calculated one from the Materials Project"}, "ground_state": {"method": "r²SCAN", "program": "our DFT code", "energy_above_hull_meV_per_atom": 0, "magnetic_order": "none"}, "notes_on_the_results": {"notes": ["Aligned by the mean electrostatic potential, HSE06's valence-band top lies 0.90 eV below r²SCAN's, and its conduction-band bottom 0.26 eV above r²SCAN's, whose gap is 6.69 eV with the supercell's settings. The chemical potentials are bounded by the crystal's competing phases, calculated in our DFT code with r²SCAN at 0 K, and by O₂ at 1000 K and 1 bar, with free energies from CODATA and the NIST-JANAF tables. Any lower form of its own formula is ignored.", "p-type limit: 1.36 eV, counted from the valence-band top into the gap. With the Fermi level there, P on Si (+) costs nothing. This is in the growth that favours p-type doping most, with chemical potentials, counted from the elements at 0 K, of −6.86 eV for Si, −5.32 eV for P and −1.10 eV for O, in equilibrium with O₂ gas at 1000 K and 1 bar and solid SiO₂ from the Materials Project.", "In that growth, with the Fermi level at the valence-band top, the formation energies, in the order in which the donors would pin it, are −1.36 eV for P on Si (+), −1.62 eV for the O vacancy (2+), 2.59 eV for Si on O (6+), 1.58 eV for interstitial P (3+), 2.80 eV for Si on O (5+, spin 1/2), 3.46 eV for Si on O (4+), 6.22 eV for P on O (5+), 2.78 eV for interstitial Si (2+), 6.16 eV for P on O (4+, spin 1/2), 4.63 eV for P on O (3+), 4.78 eV for Si on O (3+, spin 1/2), 3.32 eV for interstitial P (2+, spin 1/2), 1.69 eV for the O vacancy (+, spin 1/2), 5.69 eV for Si on O (2+), 6.26 eV for P on O (2+, spin 1/2), 9.81 eV for O on Si (2+, spin 2), 7.08 eV for interstitial Si (+, spin 1/2), 8.28 eV for P on O (+), 10.10 eV for O on P (+), 10.37 eV for Si on O (+, spin 1/2) and 10.40 eV for O on Si (+, spin 3/2). Where a defect costs more at a greater charge, by these energies it never takes that charge with the Fermi level in the gap. For a lower form of Si on O (4+) there is only a rough estimate from PBEsol, by which it would pin the Fermi level later. P on Si (+) has 4 O at 1.51 to 1.54 Å, where Si had 4 O at 1.59 to 1.62 Å.", "n-type limit: 2.11 eV, counted from the conduction-band bottom into the gap. With the Fermi level there, Si on P (−) costs nothing. This is in the growth that favours n-type doping most, with chemical potentials, counted from the elements at 0 K, of −2.91 eV for Si, 0.00 eV for P and −3.17 eV for O, in equilibrium with elemental P and solid SiP₂O₇ from the Materials Project.", "In that growth, with the Fermi level at the conduction-band bottom, the formation energies, in the order in which the acceptors would pin it, are −2.11 eV for Si on P (−), −5.68 eV for the Si vacancy (4−), −2.76 eV for interstitial O (2−), −0.89 eV for P on O (−), −4.74 eV for O on Si (6−), −3.08 eV for O on Si (5−, spin 1/2), −1.78 eV for the Si vacancy (3−, spin 1/2), −0.09 eV for O on Si (4−), 0.51 eV for P on O (3−), 0.88 eV for the P vacancy (5−), 0.59 eV for P on O (2−, spin 1/2), 1.75 eV for the P vacancy (4−, spin 1/2), 4.10 eV for Si on O (5−, spin 1/2), 2.71 eV for O on Si (3−, spin 1/2), 3.68 eV for Si on O (4−), 1.25 eV for interstitial O (−, spin 1/2), 5.62 eV for O on P (4−, spin 1/2), 3.01 eV for Si on O (2−), 5.14 eV for Si on O (3−, spin 1/2), 6.73 eV for O on P (3−), 5.68 eV for O on Si (2−), 4.04 eV for Si on O (−, spin 1/2), 9.06 eV for O on P (2−, spin 1/2), 10.00 eV for O on Si (−, spin 1/2) and 13.34 eV for O on P (−). Where a defect costs more at a greater charge, by these energies it never takes that charge with the Fermi level in the gap. For O on P (5−) and O on P (7−) there is only a rough estimate from PBEsol, by which each would pin the Fermi level later. Si on P (−) has 4 O at 1.59 to 1.65 Å, where P had 4 O at 1.51 to 1.57 Å.", "HSE06 often falls short in a gap this wide. DD-RSH-CAM, a hybrid whose exact exchange follows the crystal's screening in r²SCAN, puts the band edges 10.9 eV apart, by our DFT code and without spin–orbit coupling. In oxides that is often 0.5 eV or more too wide. With its edges in place of HSE06's, the same defects would give a p-type limit of 3.49 eV and an n-type limit of 3.05 eV. That can't be trusted across so large a difference, but the limits from HSE06 are probably too hopeful.", "Interstitial Si (4+), interstitial Si (3+), interstitial P (5+), interstitial P (4+), O on Si (4+), O on Si (3+), O on P (3+), O on P (2+), P on O (7+) and P on O (6+) are left out, since each doesn't hold that charge here, and takes electrons from the valence band or from distant atoms. Whether a defect holds a charge was tested only in PBEsol or r²SCAN, so a state that is left out might be held with the Fermi level between r²SCAN's band edge and HSE06's. One of the runs for O on Si (6−) gave no usable energy, so a cheaper form may have been missed."]}, "run_times": {"this_property": ["Our DFT code, r²SCAN single point (36 atoms, 25 k-points): 10 s on 4 vCPUs (AMD EPYC).", "Our DFT code, HSE06 single point with band energies (36 atoms, 16 k-points, bands at 1 k-point): 66 s on 16 vCPUs (AMD EPYC).", "Our DFT code, r²SCAN single point with band energies (36 atoms, 4×4×4 k-mesh, bands at 4 k-points): 8 s on 16 vCPUs (AMD EPYC).", "Our DFT code, r²SCAN DFPT Γ-point phonons, permittivity and Born charges with their ground state (36 atoms, 25 k-points, further k-points of its own for the field's response): 82 s on 16 vCPUs (AMD EPYC).", "pydefect, finite-size charge corrections, 211 runs: 2 to 4 s each on 4 vCPUs, summing to 9.0 min.", "Our DFT code, r²SCAN DFPT permittivity and Born charges with their ground state (36 atoms, 25 k-points, further k-points of its own for the field's response): 21 s on 16 vCPUs (AMD EPYC).", "Our DFT code, RPA@r²SCAN dielectric matrix at one q-point with its ground state (36 atoms, 1 k-point, 1,804 empty bands, 150 eV screening cutoff): 44 s on 16 vCPUs (AMD EPYC).", "Our DFT code, DD-RSH-CAM single point (36 atoms, 16 k-points): 63 s on 16 vCPUs (AMD EPYC).", "Our DFT code, DD-RSH-CAM's screened stand-in single point with band energies (36 atoms, 16 k-points, bands at 1 k-point): 82 s on 16 vCPUs (AMD EPYC).", "Its runs, timed or not, include those on the perfect crystal, and any on an element, but not those behind its hull of competing phases."]}}